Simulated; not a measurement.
{"formula": "Gd7YO12", "space_group": "I2_12_12_1", "property": "piezoelectric response", "method": {"name": "r²SCAN, from the Berry phases and stresses of strained cells, the Born charges and the vibrations at Γ, at 0 K, with those charges from Berry phases, and with the electronic permittivity in HSE06, in its magnetic order", "program": "dft", "known_error": "In our tests of r²SCAN on three crystals like wurtzite, d₃₃ was 2 to 20% from the measured one, and a soft crystal's coefficients, or those whose electrons' and atoms' parts largely cancel, can be much further off; none of those tests was on a magnet."}, "notes": ["Perturbation theory here doesn't take r²SCAN with spin, so the electronic permittivity, on which k² and g rest in part, is HSE06's. In our tests HSE06's electronic permittivity was 5% below the measured one in MnO, and 7 to 25% below PBEsol+U's in four oxides.", "The coefficients are the independent ones of one domain, in Voigt's notation, with x along a and y in the plane of a and b. e is for a held strain, and d for a free crystal. Both change sign in the inverted crystal.", "The remaining notes are on the crystal's structure and ground state.", "The gap in r²SCAN is typically 20 to 30% too narrow, by our tests.", "r²SCAN can choose the wrong magnetic order, or give one to a crystal that really has none."], "caution": "Some of these results are doubtful; see the notes after them.", "values": {"largest_longitudinal_e_C_per_m2": 0.0, "largest_longitudinal_d_pC_per_N": 0.0, "largest_shear_d_pC_per_N": 0.1, "size_of_hydrostatic_d_pC_per_N": 0.0, "largest_longitudinal_g_mV_m_per_N": 0.0, "largest_thickness_coupling_k2_percent": 0.0, "largest_shear_thickness_coupling_k2_percent": 0.0, "largest_clamped_film_e31f_C_per_m2": 0.0, "largest_harvesting_figure_GPa": 0.0, "e_C_per_m2": {"e14": 0.0, "e25": 0.0, "e36": 0.0}, "d_pC_per_N": {"d14": 0.0, "d25": 0.0, "d36": 0.1}, "elastic_constants_GPa": {"C11": 209, "C12": 110, "C13": 110, "C22": 208, "C23": 110, "C33": 209, "C44": 67.5, "C55": 67.5, "C66": 68.0}}, "structure": {"cell": {"a": 10.778, "b": 10.773, "c": 10.782}, "sites": [["Gd", "4a", 0.2183, 0, 0.25], ["Gd", "4a", 0.7194, 0, 0.25], ["Gd", "4b", 0.25, 0.7814, 0], ["Gd", "4c", 0, 0.25, 0.2177], ["Gd", "4c", 0, 0.25, 0.7192], ["Gd", "8d", 0.0003, 0.0013, 0.9992], ["Y", "4b", 0.25, 0.2821, 0], ["O", "8d", 0.0988, 0.1401, 0.3707], ["O", "8d", 0.1013, 0.3574, 0.8716], ["O", "8d", 0.1293, 0.0992, 0.6412], ["O", "8d", 0.1298, 0.4003, 0.1392], ["O", "8d", 0.1407, 0.3711, 0.5994], ["O", "8d", 0.1423, 0.131, 0.098]], "relaxed_in": "r²SCAN", "starting_structure": "a guess, made by putting other elements into another crystal's structure, and relaxing or resizing it with learned potentials"}, "ground_state": {"method": "r²SCAN", "program": "dft", "energy_above_hull_meV_per_atom": 1, "magnetic_order": "ferrimagnetic", "kind_of_order_is_decided_in_this_method": false}, "notes_on_the_results": {"notes": ["The longitudinal e is largest in size along (x, y, z) = (0.58, 0.58, 0.58), at 0.00 C/m². Of that, +0.01 comes from the electrons with the atoms held, and −0.01 from the atoms' shifts.", "A plate's most nearly longitudinal thickness vibration has a coupling k² of under 0.1%, however the plate is cut. A shear thickness vibration's k² is under 0.1% in any cut.", "In a film that its substrate holds in the plane, the transverse coefficient e₃₁,f, which is the charge on its faces for a stretch in the plane, is up to 0.00 C/m² in size, with the film's normal along c. The harvesting figure e₃₁,f²/ε is under 0.1 GPa.", "In size, the largest longitudinal d is 0.0 pC/N, along (x, y, z) = (0.58, 0.58, 0.58). The largest voltage coefficient g of a plate with electrodes on its faces, which is d over the free crystal's permittivity, both along its normal, is 0.0 mV m/N, along (x, y, z) = (0.58, 0.58, 0.58). The largest shear coefficient of any cut is 0.1 pC/N in size, with the field along c, and the shear in the plane normal to the field. The crystal isn't polar, so an equal pressure on all sides gives no polarisation.", "No total e here reaches 0.1 C/m², and two programs' values can differ by 0.02 C/m², so e and the figures that follow from it are rough.", "For comparison, the crystal was relaxed again and calculated wholly in PBEsol. Its volume there is 2.3% smaller. Its gap on the k-mesh is then 3.12 eV. That gives a largest longitudinal e of 0.00 C/m² and d of 0.0 pC/N. That relaxation, and any run in PBEsol with phonons or Berry phases, count in this record's times, but not in its values.", "The remaining notes are on the crystal's structure and ground state.", "The magnetic order is undecided, since the lowest states are too close to rank with confidence."]}, "run_times": {"this_property": ["r²SCAN finite-difference Γ-point phonons with their ground state (40 atoms, 3×3×3 k-mesh, spin-polarised): 92 min on 16 vCPUs (AMD EPYC).", "r²SCAN single point with Berry-phase polarisation, 68 runs (40 atoms, 3×3×3 k-mesh, spin-polarised): 5.2 to 18 min each on 16 vCPUs (AMD EPYC), summing to 9.9 h.", "HSE06 single point (40 atoms, 4 k-points, spin-polarised): 81 s on 16 vCPUs (AMD EPYC).", "HSE06 DFPT permittivity and Born charges with their ground state (40 atoms, 4 k-points, spin-polarised): 20 min on 32 vCPUs (AMD EPYC).", "PBEsol single point, 2 runs (40 atoms, spin-polarised): 32 s (3×3×3 k-mesh) and 61 s (72 k-points) on 16 vCPUs (AMD EPYC).", "PBEsol relaxation (40 atoms, 3×3×3 k-mesh, spin-polarised, 6 steps): 45 s on 16 vCPUs (AMD EPYC).", "PBEsol single point with band energies, 2 runs (40 atoms, 72 k-points, spin-polarised): 79 s (bands at 8 k-points) and 2.1 min (bands at 38 k-points) on 16 vCPUs (AMD EPYC).", "PBEsol DFPT Γ-point phonons, permittivity and Born charges with their ground state (40 atoms, 3×3×3 k-mesh, spin-polarised): 3.9 h on 16 vCPUs (AMD EPYC).", "PBEsol single point with Berry-phase polarisation (40 atoms, 3×3×3 k-mesh, spin-polarised): 17 min on 4 vCPUs (AMD EPYC).", "PBEsol single point with Berry-phase polarisation, 6 runs (40 atoms, 3×3×3 k-mesh, spin-polarised): 5.4 to 7.0 min each on 16 vCPUs (AMD EPYC), summing to 36 min.", "Together these used 269 vCPU-hours."]}}